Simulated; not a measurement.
{"formula": "MgAlVS4", "space_group": "Imma", "property": "band gap", "method": {"name": "HSE06, without phonons or spin–orbit coupling", "program": "dft", "known_error": "In our tests on 44 magnetic insulators of 3d metals, HSE06 missed the measured gap, mostly an edge of absorption, by 0.7 eV on average, and was usually too wide."}, "notes": ["Whether the gap is direct is judged in the zone of the magnetic cell, which is twice as large as the crystal's primitive cell and folds its bands.", "HSE06 can open a false gap in a magnetic chalcogenide, pnictide or intermetallic compound of V, Cr, Fe, Co or Ni that is really a metal, or make a real gap far too wide: in one of our tests three times the measured one.", "The remaining notes are on the crystal's structure and ground state.", "r²SCAN can choose the wrong magnetic order, or give one to a crystal that really has none."], "caution": "The crystal's structure or ground state is in some doubt; see the notes after the results.", "values": {"band_gap_eV": 1.69, "gap_type": "direct", "least_direct_gap_eV": 1.69}, "structure": {"cell": {"a": 7.127, "b": 7.147, "c": 10.489}, "sites": [["Mg", "4e", 0, 0.25, 0.6221], ["Al", "4a", 0, 0, 0], ["V", "4c", 0.25, 0.25, 0.25], ["S", "8h", 0, 0.0161, 0.2329], ["S", "8i", 0.2269, 0.25, 0.0132]], "relaxed_in": "r²SCAN", "starting_structure": "a calculated one from the Alexandria database"}, "ground_state": {"method": "r²SCAN", "program": "dft", "energy_above_hull_meV_per_atom": 38, "band_gap_eV": 0.2, "magnetic_order": "antiferromagnetic"}, "notes_on_the_results": {"notes": ["The remaining notes are on the crystal's structure and ground state.", "In rougher runs, whose k-points may differ, another magnetic order lies only 3.7 meV per V above the one that is given, and has a gap in r²SCAN that is about 0.3 eV wider.", "Calculated moments can open a gap as narrow as this crystal's in one that is really a metal, as r²SCAN's do in TaSe₂, though a real gap may also be wider."]}, "run_times": {"this_property": ["HSE06 single point with band energies (28 atoms, 18 k-points, bands at 6 k-points, spin-polarised): 78 s on 16 vCPUs (AMD EPYC)."]}}